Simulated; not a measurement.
{"series": "Loss of Br from LaBrZ2 as a radical, in the gas", "what_changes": "the ligand Z, which stays", "about": "These values are gathered from the members' own records, and the series may have further members that aren't given here. A pair of members is compared in the methods that have both. The methods disagree on it if two put it in opposite orders, each by more than any stated margin, and it's otherwise too close to tell if one is within that margin. Signs are counted likewise. A percentage is null where the mean size is within the margin. Agreement between methods doesn't show that they're right.", "quantities": [{"quantity": "the reaction's enthalpy at 298 K, in kJ/mol", "methods_and_checks": ["Single points, in Gaussian bases, on PBE0-D3(BJ) structures, with shared vibrational and spin–orbit terms. CCSD(T) is in a triple-zeta basis, with MP2's correction to quadruple zeta. A member may never have been made. The check that follows covers only the members that are marked as within it. On 30 measured transition metals' bond enthalpies (nearly all to F, Cl or methyl, and none of them to Zr or Hf), ωB97M-V is off by a mean of 18 kJ/mol (4.8%), and passes the marks that were set beforehand."], "members": [{"member": "LaCp2Br (Z = Cp)", "note": "CCSD(T) is unsure for LaCp2, whose T1 diagnostic is 0.070.", "ωB97M-V": 467.1, "PBE0-D3(BJ)": 457.2, "r²SCAN-D4": 459.3, "ωB97M(2)": 465.1, "CCSD(T)": 471.1}, {"member": "LaCl2Br (Z = Cl)", "ωB97M-V": 454.3, "PBE0-D3(BJ)": 449.9, "r²SCAN-D4": 454.7, "ωB97M(2)": 452.6, "CCSD(T)": 449.4}, {"member": "LaBr3 (Z = Br)", "ωB97M-V": 454.1, "PBE0-D3(BJ)": 449.8, "r²SCAN-D4": 454.2, "ωB97M(2)": 453.5, "CCSD(T)": 449.2}], "agreement": {"margin": 4.0, "all methods": {"on_each_member's_sign": {"agree": 3, "disagree": 0}, "on_each_pair's_order": {"agree": 2, "disagree": 0, "too_close_to_tell": 1}}, "PBE0-D3(BJ) against ωB97M-V": {"on_each_member's_sign": {"agree": 3, "disagree": 0}, "on_each_pair's_order": {"agree": 2, "disagree": 0, "too_close_to_tell": 1}, "mean_difference": -6.2, "mean_absolute_difference_as_percent_of_the_mean_size": 1.4, "mean_absolute_difference_in_changes_between_members_as_percent_of_their_mean_size": 43.1}, "r²SCAN-D4 against ωB97M-V": {"on_each_member's_sign": {"agree": 3, "disagree": 0}, "on_each_pair's_order": {"agree": 2, "disagree": 0, "too_close_to_tell": 1}, "mean_difference": -2.43, "mean_absolute_difference_as_percent_of_the_mean_size": 0.6, "mean_absolute_difference_in_changes_between_members_as_percent_of_their_mean_size": 63.1}, "ωB97M(2) against ωB97M-V": {"on_each_member's_sign": {"agree": 3, "disagree": 0}, "on_each_pair's_order": {"agree": 2, "disagree": 0, "too_close_to_tell": 1}, "mean_difference": -1.43, "mean_absolute_difference_as_percent_of_the_mean_size": 0.3, "mean_absolute_difference_in_changes_between_members_as_percent_of_their_mean_size": 10.8}, "CCSD(T) against ωB97M-V": {"on_each_member's_sign": {"agree": 3, "disagree": 0}, "on_each_pair's_order": {"agree": 2, "disagree": 0, "too_close_to_tell": 1}, "mean_difference": -1.93, "mean_absolute_difference_as_percent_of_the_mean_size": 1.0, "mean_absolute_difference_in_changes_between_members_as_percent_of_their_mean_size": 68.5}}}, {"quantity": "the length of the bond that breaks, in Å", "methods_and_checks": ["Relaxed in PBE0-D3(BJ), in the DFT code. On 33 measured gas-phase bond lengths, PBE0-D3(BJ) is off by a mean of 0.009 Å (0.5%), and passes the marks that were set beforehand."], "members": [{"member": "LaCp2Br (Z = Cp)", "PBE0-D3(BJ)": 2.802}, {"member": "LaCl2Br (Z = Cl)", "PBE0-D3(BJ)": 2.735}, {"member": "LaBr3 (Z = Br)", "PBE0-D3(BJ)": 2.726}]}]}